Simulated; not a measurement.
{"formula": "BaCuN", "space_group": "C2/c", "property": "optical response and colour of a metal", "method": {"name": "r²SCAN", "program": "dft", "known_error": "In our tests on 21 metals, its reflectance near 633 nm missed the measured one by 4 percentage points in the median, but by 19 to 28 in copper, TiN and AuAl₂, and in an earlier test by 38 in VN."}, "notes": ["The spectrum is that of independent particles, without local fields or spin–orbit coupling. The free electrons' damping isn't calculated, but taken as 0.1 eV. The transitions between bands are smeared by 0.1 eV, and their lifetimes, which would smooth peaks and dips, are left out.", "A reflectance is a flat surface's at normal incidence, and the colour is that of its mirror reflection in daylight. They and ε are means over polarisations. The film is free-standing and has that mean ε, and the sunlight is AM1.5G. The sphere is far smaller than the wavelength, and a value for a range is a mean over photon energy. The dip is the lowest clear local minimum from 390 to 750 nm, and its place is only rough.", "r²SCAN puts the filled d bands of Cu too high, so any transitions from them begin too low, in a true metal by some tenths of an eV."], "caution": "The crystal's structure or ground state is in some doubt; see the notes after the results.", "structure": {"cell": {"a": 14.402, "b": 5.574, "c": 9.494, "beta": 102.79}, "sites": [["Ba", "4e", 0, 0.2827, 0.25], ["Ba", "8f", 0.1684, 0.2383, 0.6292], ["Cu", "4c", 0.25, 0.25, 0], ["Cu", "8f", 0.0743, 0.2315, 0.9413], ["N", "4a", 0, 0, 0], ["N", "8f", 0.1587, 0.457, 0.8942]], "relaxed_in": "r²SCAN", "starting_structure": "a measured one from the Crystallography Open Database"}, "values": {"unscreened_plasma_energy_of_free_electrons_eV": null, "polarisation_of_plasmon_and_onset": "none, as they are those of the mean ε", "lowest_plasmon_eV": null, "interband_onset_eV": null, "reflectance_percent": {"450 nm": 24, "550 nm": 29, "633 nm": 30, "650 nm": 30}, "permittivity_at_633_nm": {"ε1": 8.0, "ε2": 6.8}, "dip_in_reflectance": {"wavelength_nm": 450, "reflectance_percent": 24}, "interband_ε2": {"0.5 eV": 2.2, "0.75 eV": 1.8, "1 eV": 2.4, "1.25 eV": 4.7, "1.5 eV": 5.3, "2 eV": 6.9, "3 eV": 5.4, "5 eV": 5.2}, "colour_CIELAB": {"L*": 61, "a*": 0, "b*": 6, "C*": 6}, "sunlight_absorbed_by_an_opaque_piece_percent": 71, "daylight_through_a_10_nm_film_percent": 51, "width_of_hyperbolic_range_eV": 0.0, "absorption_of_a_small_sphere_in_water_um2_per_um3": {"400 to 700 nm": 12, "700 to 1350 nm": 3.4}, "mean_interband_ε2_from_800_to_2500_nm": 3.2}, "ground_state": {"method": "r²SCAN", "program": "dft", "energy_above_hull_meV_per_atom": 0, "magnetic_order": "none"}, "notes_on_the_results": {"notes": ["In this method it is a semimetal, whose few free carriers depend on how the Fermi level is smeared. Their plasma energy comes out about 0.3 eV (0.3 nearly perpendicular to the bc plane, 0.3 at 7° from c and 0.2 along b), which is too rough to count as a value, and the plasmon gets none either.", "Up to 8 eV, the mean ε₂ of the transitions between bands has local peaks of 7.0 at 2.1 eV and 6.6 at 4.2 eV. It is already over 1 at 0.3 eV, the lowest energy that is looked at, so no onset is given.", "At 633 nm, by axis, ε is 5.7 + 5.6i at 4° from c, 6.9 + 5.8i along b and 11 + 9.0i nearly perpendicular to the bc plane. Depending on the polarisation, the reflectance runs from 26 to 37%, a contrast of 10 points by the unrounded values.", "The absorption of a small sphere of it in water has no strong, clear peak between 0.5 and 5 eV, but rises to 48 μm² per μm³ by 5 eV. The sphere's plasmon needs ε₁ near −3.5 and a small ε₂.", "The remaining notes are on the crystal's structure and ground state.", "The ground state's bands, in r²SCAN, touch or overlap only slightly, and that functional can close a real gap."]}, "run_times": {"this_property": ["r²SCAN single point with independent-particle optics (18 atoms, 192 k-points, 136 empty bands): 1.8 h on 16 vCPUs (AMD EPYC)."]}}